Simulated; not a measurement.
{"formula": "Th2O(PO4)2", "space_group": "Cmce", "property": "Seebeck coefficient against doping and temperature", "of": {"carriers": "electrons"}, "method": {"name": "Boltzmann equation at a constant relaxation time, on HSE06's bands with spin–orbit coupling, as our own script fitted them to its levels and r²SCAN's", "program": "The DFT code and BoltzTraP2 26.3.1", "known_error": "In our only tests with gaps over 1 eV in r²SCAN, on three oxides and TiCoSb, whose gaps reach 2.2 eV, it fell short of all 14 measured coefficients, typically by a third."}, "notes": ["BoltzTraP2 interpolated the bands from 60 k-points that symmetry leaves distinct, and misses further points near the edges by about 3 meV.", "Each mass is that of one parabolic band with as many electrons and the same conductivity or Seebeck coefficient.", "The values without an axis are for grains of all orientations side by side.", "While one sign of carrier conducts, the coefficient depends on how the relaxation time changes with energy, and not on its length. The second set of values has scattering in proportion to the density of states, which in doped crystals missed measurements by more, nearly always falling short, and sometimes had the wrong sign.", "The highest power factor is sought among the dopings of 10¹⁷ to 10²¹ per cm³ that give the coefficient the carriers' own sign, and leave the Fermi level within 0.5 eV of the gap.", "Doping only moves the Fermi level in the static crystal's bands, which is crude at 10²¹ per cm³. Phonon drag and polarons are left out, and whether the crystal can be so doped or so heated isn't calculated.", "The remaining notes are on the crystal's structure and ground state.", "The gap in r²SCAN is typically 20 to 30% too narrow, by our tests."], "caution": "Some of these results are doubtful; see the notes after them.", "structure": {"cell": {"a": 7.219, "b": 9.266, "c": 12.915}, "sites": [["Th", "8f", 0, 0.2072, 0.0725], ["P", "8f", 0, 0.1104, 0.3595], ["O", "4a", 0, 0, 0], ["O", "8f", 0, 0.0519, 0.6236], ["O", "8f", 0, 0.1462, 0.2448], ["O", "16g", 0.167, 0.1822, 0.416]], "relaxed_in": "r²SCAN", "starting_structure": "a calculated one from the Materials Project"}, "values": {"net_doping_per_cm3": [1e+18, 1e+19, 1e+20, 1e+21], "seebeck_coefficient_microvolt_per_K": {"300 K": [-412, -213, -54, -9], "600 K": [-481, -284, -111, -26], "900 K": [-540, -343, -163, -50]}, "seebeck_coefficient_with_scattering_by_density_of_states_microvolt_per_K": {"300 K": [-390, -190, -10, 47], "600 K": [-438, -239, -50, 48], "900 K": [-483, -285, -96, 32]}, "seebeck_coefficient_by_axis_microvolt_per_K": {"a": {"300 K": [-408, -209, -57, -15], "600 K": [-481, -284, -115, -34], "900 K": [-544, -347, -169, -60]}, "b": {"300 K": [-412, -212, -45, -7], "600 K": [-474, -277, -102, -23], "900 K": [-532, -336, -156, -48]}, "c": {"300 K": [-419, -220, -61, -3], "600 K": [-489, -292, -115, -16], "900 K": [-544, -347, -163, -38]}}, "conductivity_over_relaxation_time_1e18_per_ohm_m_s": {"300 K": [0.059, 0.6, 5.1, 19], "600 K": [0.055, 0.54, 4.5, 16], "900 K": [0.042, 0.42, 3.5, 13]}, "conductivity_over_relaxation_time_by_axis_1e18_per_ohm_m_s": {"a": {"300 K": [0.071, 0.72, 5.9, 25], "600 K": [0.064, 0.64, 5.3, 21], "900 K": [0.05, 0.49, 4.2, 17]}, "b": {"300 K": [0.06, 0.62, 4.8, 17], "600 K": [0.054, 0.54, 4.2, 15], "900 K": [0.041, 0.4, 3.2, 12]}, "c": {"300 K": [0.046, 0.47, 4.5, 15], "600 K": [0.045, 0.45, 4.0, 13], "900 K": [0.036, 0.36, 3.0, 11]}}, "fermi_level_above_the_conduction_band_bottom_eV": {"300 K": [-0.07, 0.0, 0.14, 0.45], "600 K": [-0.18, -0.05, 0.12, 0.4], "900 K": [-0.32, -0.14, 0.07, 0.34]}, "conductivity_mass_in_electron_masses": {"300 K": [0.48, 0.47, 0.56, 1.5], "600 K": [0.52, 0.52, 0.62, 1.7], "900 K": [0.67, 0.68, 0.81, 2.1]}, "seebeck_mass_in_electron_masses": {"300 K": [0.53, 0.5, 0.39, 0.3], "600 K": [0.45, 0.45, 0.44, 0.44], "900 K": [0.48, 0.48, 0.5, 0.56]}, "highest_power_factor_over_relaxation_time_1e10_W_per_m_K2_s": {"300 K": 2.9, "600 K": 6.0, "900 K": 9.3}, "doping_at_that_power_factor_per_cm3": {"300 K": 2e+19, "600 K": 4e+19, "900 K": 1e+20}, "seebeck_coefficient_at_that_power_factor_microvolt_per_K": {"300 K": -167, "600 K": -163, "900 K": -163}, "gap_of_these_bands_eV": 6.84}, "ground_state": {"method": "r²SCAN", "program": "dft", "energy_above_hull_meV_per_atom": 9, "magnetic_order": "none"}, "notes_on_the_results": {"notes": ["The bands are r²SCAN's, corrected by a fit to HSE06's own levels at 61 k-points. Near the edges the fit misses a point that is left out of it by about 18 meV, on average.", "The bands have a gap of 6.84 eV, against a gap of 5.66 eV in r²SCAN with spin–orbit coupling. HSE06 places f bands only roughly, so these results would be unreliable if the narrow f bands of Th lay near a band edge, which this calculation doesn't tell.", "Within 0.3 eV of their bottom, the conduction bands have minima at Γ (one valley). Near the conduction band's bottom the fit misses one of HSE06's own levels by 44 meV, so a valley there may be only the fit's, and the electrons' masses and coefficients may be well off."]}, "run_times": {"this_property": ["r²SCAN+SOC single point with band energies, 5 runs (26 atoms, 24 k-points): from 12 s (bands at 4 k-points) to 84 s (bands at 47 k-points) on 16 vCPUs, summing to 3.9 min.", "Gaussian-process model of a hybrid's correction to the bands, 5 runs: 1 to 4 s each on 4 vCPUs (Intel Xeon), summing to 11 s.", "HSE06+SOC single point with band energies, 9 runs (26 atoms, 16 k-points, bands at 6 k-points, light settings): 2.1 to 4.1 min each on 32 vCPUs (Intel Xeon), summing to 31 min.", "BoltzTraP2, band interpolation and Boltzmann transport (26 atoms, 32 bands, 60 irreducible k-points): 7 s on 4 vCPUs (Intel Xeon).", "BoltzTraP2, band interpolation and search for valleys (26 atoms, 32 bands, 60 irreducible k-points): 2 s on 4 vCPUs (Intel Xeon).", "Together these used 18 vCPU-hours."]}}